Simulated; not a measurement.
{"stack_from_the_bottom_up": "Cu(111) | about 7.5 Cl atoms per nm² | Cu(111)", "subject": "The electrical resistance and the adhesion of a join that holds foreign atoms, such as an etch, a precursor or the air leaves, as at the floor of a via in a chip's wiring.", "series": ["Conductors on both sides of about 7.5 Cl atoms per nm² (what changes is the conductor)", "Cu(111) | about 7.5 Cl atoms per nm² | another conductor (what changes is that conductor, and with it the match of the lattices)", "Cl between two crystals of Cu(111) (what changes is its amount)", "About 7.5 foreign atoms per nm² between two crystals of Cu(111) (what changes is their element)"], "method": {"structure": "Plane-wave PAW r²SCAN in our DFT code, at 0 K, with a smooth cutoff centred on 450 eV and no spin–orbit coupling. The slab has 125 atoms and 66 Å², with vacuum beyond it and a dipole correction. Its crystals share one plane lattice, at which each bulk was relaxed along the normal. Each lead's outer planes keep that bulk's spacing, and the upper ones move as one block. The rest was relaxed with 12 k-points in the plane and 0.2 eV of Gaussian smearing, without spin.", "search": "The learned potentials PET-MAD-XS and PET-MAD proposed forms, in 945 relaxations and short anneals. Those varied each crystal's translation and twin, the foreign atoms' places, and the number of each lead's atoms at its face (by whole formula units), which come from or go to its bulk. 4 of 4 independent searches ended within 0.01 J/m² of PET-MAD's lowest. r²SCAN relaxed 13 forms, and the lowest that kept both leads' crystals whole is given. The faces, their orientation and the repeat were chosen, and the foreign atoms were kept at the join and from forming a gas's molecules, so their loss wasn't tried.", "resistance": "Landauer transmission at zero bias between two semi-infinite perfect crystals, from plane-wave PAW DFT in our DFT code, in r²SCAN, PBEsol and LAK (the meta-GGA of Lebeda, Aschebrock and Kümmel), all on one structure. The junction's potential comes from a slab of 245 atoms, with about 15 Å or more of each crystal, k-points that span 38 Å or more, a Gaussian smearing of 0.1 eV and no search for lower electronic states. Each crystal's potential comes from a bulk run of its own. The plane waves fade out smoothly around 450 eV in r²SCAN, 390 eV in PBEsol and 570 eV in LAK. The conductance per area, G, is averaged over the electrons' energies at 300 K, with the atoms at rest, and is summed over 74 inequivalent k-points in r²SCAN, on a fixed mesh of 12×12. With G₁ and G₂ the perfect crystals' ballistic conductances, the specific resistance is 1/G − (1/G₁ + 1/G₂)/2, a formula that takes the arriving electrons' directions to be randomised. 1 fΩ m² is 10⁻¹⁵ Ω m².", "adhesion": "The work of separation is the least that was found for a cut at the join, with the foreign atoms free to take any place on either face, so a fast crack may need more. The leads' atoms only relax after each such move, though that can rebuild a face. None comes from or goes to the bulk on parting, so the faces keep any vacancies of the join. The potentials relaxed 692 partings, and r²SCAN their best 6. Those came from two independent searches, whose works agreed within 0.01 J/m². They tried other places for the foreign atoms only in cuts that ran among them or within about a plane of the nearest, though then from any depth, and only relaxed the other cuts. Each half keeps the stack's plane lattice, and was shaken and relaxed by r²SCAN, with no other search for reconstructions. The energies are single points with 28 k-points and 0.15 eV of smearing, extrapolated to none, each with a search for lower electronic states, which tries other magnetic orders in r²SCAN only. PBEsol and RPBE use r²SCAN's structures, scaled evenly to their own mean volume of the two leads."}, "checks_and_errors": {"resistance": "This method missed its lab check. On sharp joins of 27 pairs of elemental metals, the main method differed from the resistances measured in cold, mostly sputtered multilayers by a factor of 1.8 on average, with 16 too high, and several off by over threefold. A magnet counted by a quarter of the sum of its two spins' resistances. Without the 4 pairs that mix most in those samples the mean factor was 1.6. Where two pairs' measurements differ by over 75%, it ordered them rightly 83% of the time. Through a layer of h-BN it was many orders of magnitude under the one measurement, whose transferred sheet may not have been in clean contact. We found no usable measurement for a conducting liner, a residue or a compound's join. As a second code, SIESTA with TBtrans repeated 88 of our smaller junctions in PBEsol, on the same structures and by the same formula. Of those, 53 had a liner or residue, and 81 were drawn at random. It gave no result on 2 more. It hadn't finished 2 more. Our DFT code's whole resistance differed from SIESTA's by a median 1.9%, and by at most 17%.", "adhesion": "Works of adhesion missed our lab check, on 12 similar pairs, nearly all with Cu. Clean cells at 0 K differed from the measurements, most of which were made hot, by 99% of their size on average (10 too high).", "our_tests_of_these_stacks": "In 12 stacks, longer leads with refined k-points moved the resistance by under 4%, but by 9% through graphene. In eight, denser k-points moved the work by under 1%. The structure is far less sure. Nearly tied forms have differed twofold in resistance. In ten such joins a repeat of 1.6 to 2 times the area, with nearly the same amount, changed the resistance by a median 11% and by up to 33%. It changed the work by a median 11% and by up to 43%, except that the weakest join's doubled. Those changes include any misses of the searches. In 12 drawn at random, a search of twice the effort from another seed ended over 0.01 J/m² lower twice and higher twice, by up to 0.09 J/m² (about 4% of a typical work). ", "limits": "A join with foreign atoms is in the lowest form that was found with the conductors' faces free to rearrange, and not as a process would leave it. Leads of one conductor are aligned or twinned, so their clean join has no ordinary grain boundary and little or no resistance, whereas two conductors' has its own. The repeat is too small for wide islands. Semilocal functionals can make an oxide or a halide conduct too well."}, "layers_in_r²SCAN": {"lower Cu": {"crystal": "fcc", "surface_cells": 12, "principal_strains_in_the_plane_percent": [0.0, 0.0], "strain_along_the_normal_percent": 0.0}, "Cl": {"atoms": {"Cl": 5}, "atoms_per_nm2": 7.5, "range_of_their_heights_A": 0.32}, "upper Cu": {"crystal": "fcc", "surface_cells": 12, "principal_strains_in_the_plane_percent": [0.0, 0.0], "strain_along_the_normal_percent": 0.0, "least_angle_between_its_closest_rows_and_those_of_the_crystal_below_deg": 0, "orientation": "the lower lead's"}, "the_conductor's_atoms_at_the_join_beyond_two_perfect_faces": 0}, "resistance": {"by_method": {"r²SCAN": {"specific_resistance_fOhm_m2": 3.69, "conductance_per_fOhm_m2": 0.218, "perfect_crystal's_ballistic_conductance_per_fOhm_m2": 1.12, "percent_of_channels_reflected": 80.5, "change_in_the_resistance_on_every_other_k_point_percent": 0.3}, "PBEsol": {"specific_resistance_fOhm_m2": 2.92, "conductance_per_fOhm_m2": 0.2617, "perfect_crystal's_ballistic_conductance_per_fOhm_m2": 1.11, "percent_of_channels_reflected": 76.5, "change_in_the_resistance_on_every_other_k_point_percent": 0.4}, "LAK": {"specific_resistance_fOhm_m2": 4.34, "conductance_per_fOhm_m2": 0.191, "perfect_crystal's_ballistic_conductance_per_fOhm_m2": 1.12, "percent_of_channels_reflected": 82.9, "change_in_the_resistance_on_every_other_k_point_percent": 0.0}}, "range_across_methods_as_percent_of_their_mean": 38.8, "what_it_adds_to_a_via_of_10_by_10_nm_in_r²SCAN_ohm": 36.9}, "adhesion": {"the weakest cut": {"work_of_separation_J_m2": {"r²SCAN": 0.26, "PBEsol": 0.26, "RPBE": -0.12}, "Cl_atoms_on_each_half": {"lower": 1, "upper": 4}, "outer_layers_of_each_relaxed_half_ending_at_its_face": {"lower": "12 Cu / 12 Cu / 1 Cl", "upper": "12 Cu / 12 Cu / 4 Cl"}, "work_functions_of_the_parted_faces_in_r²SCAN_eV": {"lower half": 4.96, "upper half": 5.35}}}, "other_low_forms": [{"r²SCAN_energy_over_the_given_form_J_m2": 0.009, "r²SCAN_specific_resistance_fOhm_m2": 3.44}, {"r²SCAN_energy_over_the_given_form_J_m2": 0.016, "r²SCAN_specific_resistance_fOhm_m2": 3.88}], "bonds_and_charges_in_r²SCAN": {"Cl": {"its_atoms": {"Cl": {"atoms": 5, "mean_bader_charge_e": -0.59}}, "their_neighbours": {"Cl-Cl": {"shortest_A": 3.46}, "Cl-Cu": {"shortest_A": 2.4, "within_2.81_A": {"for_each_atom": 3.4, "mean_A": 2.45}}}, "the_leads'_atoms_that_it_touches_beyond_that_range": {"Cu": {"atoms": 17, "mean_bader_charge_e": 0.11}}}, "the leads' deeper relaxed planes": {"lower Cu": {"Cu": {"atoms": 24, "mean_bader_charge_e": 0.01}}, "upper Cu": {"Cu": {"atoms": 24, "mean_bader_charge_e": 0.02}}}, "net_bader_charge_e_per_nm2": {"Cl": -4.4}}, "notes": ["From the bottom up, the repeat's layers of atoms around the Cl are 12 Cu / 12 Cu / 5 Cl / 12 Cu / 12 Cu, with 2.0, 2.2, 2.3 and 2.0 Å between their mean heights. One plane there is crossed by no bond of under 2.91 Å between the leads' atoms.", "A small or negative work, as in RPBE, is unsure, since these methods have no long-range dispersion and only r²SCAN relaxed the gap. A negative one can mean that the rearranged halves lie lower, or that the faces repel at that gap in that method."], "structure": {"about": "The relaxed slab. Its first 24 atoms and its next 24 are perfect crystal, which the lower and the upper lead continue.", "cell_A": [[8.7585, 0.0, 0.0], [-4.3793, 7.5851, 0.0], [0.0, 0.0, 34.0]], "atoms_A": [["Cu", -2.92, 5.057, 8.564], ["Cu", 1.46, 0.0, 8.564], ["Cu", 1.46, 2.528, 8.564], ["Cu", 1.46, 5.057, 8.564], ["Cu", 5.839, 0.0, 8.564], ["Cu", 5.839, 2.528, 8.564], ["Cu", -0.73, 3.793, 8.564], ["Cu", -0.73, 6.321, 8.564], ["Cu", 3.649, 1.264, 8.564], ["Cu", 3.649, 3.793, 8.564], ["Cu", 3.649, 6.321, 8.564], ["Cu", -0.73, 1.264, 8.564], ["Cu", -3.649, 6.321, 6.5], ["Cu", 0.73, 1.264, 6.5], ["Cu", 0.73, 3.793, 6.5], ["Cu", 0.73, 6.321, 6.5], ["Cu", 5.109, 1.264, 6.5], ["Cu", 5.109, 3.793, 6.5], ["Cu", -1.46, 5.057, 6.5], ["Cu", 2.92, 0.0, 6.5], ["Cu", 2.92, 2.528, 6.5], ["Cu", 2.92, 5.057, 6.5], ["Cu", 7.299, 0.0, 6.5], ["Cu", -1.46, 2.528, 6.5], ["Cu", 2.189, 6.291, 25.277], ["Cu", 6.569, 1.234, 25.277], ["Cu", 6.569, 3.762, 25.277], ["Cu", -2.19, 6.291, 25.277], ["Cu", 2.189, 1.234, 25.277], ["Cu", 2.189, 3.762, 25.277], ["Cu", 4.379, 5.026, 25.277], ["Cu", 4.379, 7.555, 25.277], ["Cu", 0.0, 2.498, 25.277], ["Cu", 0.0, 5.026, 25.277], ["Cu", 0.0, 7.555, 25.277], ["Cu", 4.379, 2.498, 25.277], ["Cu", 2.919, 5.026, 27.342], ["Cu", 2.919, 7.555, 27.342], ["Cu", 7.299, 2.498, 27.342], ["Cu", -1.46, 5.026, 27.342], ["Cu", -1.46, 7.555, 27.342], ["Cu", 2.919, 2.498, 27.342], ["Cu", 5.109, 3.762, 27.342], ["Cu", 5.109, 6.291, 27.342], ["Cu", 0.73, 1.234, 27.342], ["Cu", 0.73, 3.762, 27.342], ["Cu", 0.73, 6.291, 27.342], ["Cu", 5.109, 1.234, 27.342], ["Cu", 8.021, 1.244, 14.724], ["Cu", -0.707, 3.777, 14.72], ["Cu", -0.703, 6.32, 14.726], ["Cu", 3.673, 1.278, 14.72], ["Cu", 3.64, 3.813, 14.727], ["Cu", 3.653, 6.321, 14.711], ["Cu", -2.912, 7.56, 14.718], ["Cu", 1.44, 2.536, 14.717], ["Cu", 1.462, 5.055, 14.713], ["Cu", 5.842, 0.001, 14.71], ["Cu", 5.818, 2.518, 14.717], ["Cu", -2.913, 5.079, 14.718], ["Cu", -1.453, 2.522, 12.684], ["Cu", -1.448, 5.059, 12.684], ["Cu", 2.931, -0.004, 12.684], ["Cu", 2.927, 2.534, 12.684], ["Cu", 2.924, 5.06, 12.677], ["Cu", 7.304, -0.003, 12.674], ["Cu", 0.731, 1.261, 12.683], ["Cu", 0.731, 3.785, 12.706], ["Cu", 0.741, 6.32, 12.675], ["Cu", 5.111, 1.271, 12.706], ["Cu", 5.11, 3.795, 12.683], ["Cu", -3.634, 6.321, 12.707], ["Cu", -2.186, 3.793, 10.63], ["Cu", -2.189, 6.321, 10.617], ["Cu", 2.194, 1.264, 10.63], ["Cu", 2.188, 3.793, 10.625], ["Cu", 2.194, 6.321, 10.617], ["Cu", 6.567, 1.264, 10.625], ["Cu", 0.005, 2.53, 10.617], ["Cu", 0.006, 5.053, 10.625], ["Cu", 4.385, 0.003, 10.625], ["Cu", 4.384, 2.526, 10.617], ["Cu", 4.384, 5.06, 10.625], ["Cu", 0.005, -0.004, 10.624], ["Cu", 4.391, 2.477, 19.17], ["Cu", 4.383, 5.023, 19.105], ["Cu", 4.382, 7.56, 19.104], ["Cu", 0.011, 2.519, 19.168], ["Cu", -0.009, 5.024, 19.104], ["Cu", -0.008, 7.557, 19.103], ["Cu", 6.568, 1.24, 19.102], ["Cu", 6.567, 3.763, 19.079], ["Cu", -2.216, 6.291, 19.17], ["Cu", 2.188, 1.234, 19.079], ["Cu", 2.188, 3.755, 19.103], ["Cu", 2.188, 6.29, 19.176], ["Cu", 5.112, 1.219, 21.142], ["Cu", 5.108, 3.77, 21.155], ["Cu", 5.087, 6.291, 21.143], ["Cu", 0.729, 1.226, 21.155], ["Cu", 0.733, 3.776, 21.142], ["Cu", 0.721, 6.29, 21.169], ["Cu", 2.915, 7.558, 21.169], ["Cu", 7.284, 2.498, 21.153], ["Cu", -1.461, 5.018, 21.154], ["Cu", -1.461, 7.564, 21.154], ["Cu", 2.905, 2.498, 21.154], ["Cu", 2.915, 5.023, 21.17], ["Cu", 1.455, 7.557, 23.226], ["Cu", 5.832, 2.497, 23.214], ["Cu", 5.838, 5.031, 23.215], ["Cu", -2.921, 7.551, 23.215], ["Cu", 1.452, 2.499, 23.215], ["Cu", 1.455, 5.024, 23.226], ["Cu", 3.649, 6.291, 23.226], ["Cu", 8.027, 1.236, 23.216], ["Cu", -0.73, 3.759, 23.215], ["Cu", -0.737, 6.291, 23.216], ["Cu", 3.65, 1.237, 23.215], ["Cu", 3.648, 3.76, 23.217], ["Cl", 0.167, 6.3, 16.997], ["Cl", 7.59, 0.478, 16.992], ["Cl", 3.206, 4.544, 17.004], ["Cl", 2.194, 1.25, 16.679], ["Cl", -2.19, 3.783, 16.679]]}, "run_times": ["r²SCAN relaxation of a bulk crystal, in our DFT code (1 atoms): 5 s on 8 vCPUs (AMD EPYC).", "r²SCAN relaxation of the bulk crystals on their common plane lattice, in our DFT code (1 atoms): 6 s on 8 vCPUs (AMD EPYC).", "search for the stack's forms with the learned potentials PET-MAD-XS and PET-MAD, 4 runs (125 atoms): 1,156 to 4,706 s each on 16 vCPUs (AMD EPYC).", "r²SCAN relaxation of the stack, in our DFT code, 13 runs (124 to 127 atoms): 17 to 25 s each on one H200.", "r²SCAN single point of a strained bulk crystal, in our DFT code (1 atoms): 15 s on 8 vCPUs (AMD EPYC).", "r²SCAN single point, in our DFT code, 5 runs (61 to 125 atoms): 24 to 57 s each on one H200.", "search for the weakest cut with the learned potentials PET-MAD-XS and PET-MAD, 2 runs (125 atoms): 137 to 182 s each on 16 vCPUs (AMD EPYC, Intel Xeon).", "r²SCAN relaxation of one of the parted halves, in our DFT code, 11 runs (61 to 64 atoms): 8 to 13 s each on one H200.", "r²SCAN relaxation of one of the parted halves, in our DFT code (61 atoms): 9 s on one H100.", "PBEsol relaxation of a bulk crystal, in our DFT code (1 atoms): 5 s on 8 vCPUs (AMD EPYC).", "PBEsol single point, in our DFT code, 3 runs (61 to 125 atoms): 15 to 27 s each on one H200.", "RPBE relaxation of a bulk crystal, in our DFT code (1 atoms): 5 s on 8 vCPUs (AMD EPYC).", "RPBE single point, in our DFT code, 3 runs (61 to 125 atoms): 17 to 27 s each on one H200.", "r²SCAN transmission in our DFT code, 3 runs (245 atoms): 96 to 100 s each on one H200.", "PBEsol transmission in our DFT code (245 atoms): 83 s on one H200.", "LAK transmission in our DFT code (245 atoms): 114 s on one H200."]}